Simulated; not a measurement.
{"formula": "KLiCdH4", "space_group": "P6_3", "property": "relaxed structure and formation energy", "method": {"name": "r²SCAN", "program": "dft", "known_error": "On compounds other than oxides and halides in our tests, it missed measured formation enthalpies by 0.06 eV per atom and volumes by 1.6% on average. Its competing phases and elements may have used any of our builds. Put on one zero, their energies agreed within 0.13 meV per atom in nine of ten, but about one magnetic run in fifty ended in another state."}, "notes": ["A learned potential took the relaxation's first steps, and DFT finished it. No distortion of lower symmetry was looked for, except any that an order of spins or orbitals brings, so the crystal may be unstable against one.", "The hull is built from a list of measured and predicted phases of these elements, in the same method. Most of those were relaxed by a learned potential and then loosely by DFT, which in a few left the potential's cell as it was.", "The formation energy leaves out zero-point energy, which matters with so much hydrogen.", "A label such as H1 counts that element's sites, in the structure's order.", "The formation energy is relative to bcc K, bcc Li, hcp Cd and H₂ molecules.", "Our list of phases has no other structure of this formula, so none was compared.", "The gap in r²SCAN is typically 20 to 30% too narrow, by our tests."], "structure": {"cell": {"a": 5.334, "c": 9.108}, "sites": [["K", "2a", 0, 0, 0], ["Li", "2b", "1/3", "2/3", 0.1961], ["Cd", "2b", "1/3", "2/3", 0.7948], ["H", "2b", "1/3", "2/3", 0.9958], ["H", "6c", 0.0072, 0.6688, 0.7405]], "relaxed_in": "r²SCAN", "before_relaxation": {"source": "a calculated one, made by putting other elements into a structure from the Materials Project or the Crystallography Open Database and relaxing it with the learned potential PET-OMat", "space_group": "P6_3", "cell": {"a": 5.373, "c": 9.219}, "sites": [["K", "2a", 0, 0, 0], ["Li", "2b", "1/3", "2/3", 0.1947], ["Cd", "2b", "1/3", "2/3", 0.7945], ["H", "2b", "1/3", "2/3", 0.9958], ["H", "6c", 0.0048, 0.6663, 0.7412]]}}, "values": {"formation_energy_eV_per_atom": -0.219, "energy_above_hull_meV_per_atom": 35, "cohesive_energy_eV_per_atom": 2.05, "band_gap_eV": 4.47, "gap_is_direct": false, "least_direct_gap_eV": 4.55, "density_g_per_cm3": 2.4, "volume_Å3_per_atom": 16.03, "magnetic_order": "none", "dimensions_of_bonding": 3, "is_polar": true, "nearest_neighbours_Å": {"Cd–H": 1.81, "Li–H": 1.82, "K–H": 2.83}, "neighbours": {"K": "9 H (3 at 2.83, 3 at 2.96 and 3 at 3.08 Å)", "Li": "4 H (1 at 1.82 and 3 at 1.85 Å) [LiH₄, with angles of 103 and 115°]", "Cd": "4 H (3 at 1.81 and 1 at 1.83 Å) [CdH₄ tetrahedron, angles 106 to 113°]", "H1": "1 Li at 1.82 Å, 1 Cd at 1.83 Å and 3 K at 3.08 Å", "H2": "1 Cd at 1.81 Å, 1 Li at 1.85 Å and 2 K at 2.83 and 2.96 Å"}, "shortest_distances_of_other_pairs_Å": {"Li–Cd": 3.21, "K–Li": 3.56, "K–Cd": 3.6}, "lowest_mixture_of_other_formulas": [{"formula": "K2CdH4", "space_group": "Pnma", "share_of_atoms": 0.48, "formation_energy_eV_per_atom": -0.235, "structure_is_by_analogy": true}, {"formula": "LiH", "space_group": "Fm-3m", "share_of_atoms": 0.286, "formation_energy_eV_per_atom": -0.468, "structure_is_from": "the Materials Project"}, {"formula": "H2", "share_of_atoms": 0.154}, {"formula": "KCd13", "space_group": "Fm-3c", "share_of_atoms": 0.08, "formation_energy_eV_per_atom": -0.087, "structure_is_from": "the Materials Project"}], "energy_above_that_mixture_meV_per_atom": 35}, "notes_on_the_results": {"notes": ["Through its 4 H, Li shares corners with 4 Cd. Through its 4 H, Cd shares corners with 4 Li. That count leaves out K.", "No moments survive from a start with parallel spins.", "The band gap is indirect, from a point near k = (0.08, 0.04, 0) to a point near k = (0.32, 0.02, 0). At their nearest, the two edges' k-points lie 0.30 Å⁻¹ apart. The least direct gap lies at a point near k = (0.23, 0.01, 0). Here k is in the reciprocal axes of the conventional cell."]}, "run_times": {"relaxation_and_ground_state": ["The learned potential PET-MAD, first guess at the structure, which DFT may not use (14 atoms): 11 s on 4 vCPUs (Intel Xeon).", "r²SCAN single point, 2 runs (14 atoms): 10 s (75 k-points, spin-polarised) and 13 s (196 k-points) on 4 vCPUs (Intel Xeon).", "r²SCAN relaxation (14 atoms, 75 k-points, 5 steps): 11 s on 4 vCPUs (Intel Xeon).", "r²SCAN single point with band energies, 3 runs (14 atoms, 75 k-points): from 16 s (bands at 14 k-points) to 33 s (bands at 62 k-points) on 4 vCPUs (Intel Xeon), summing to 78 s.", "Together these used 8.2 vCPU-minutes."]}}